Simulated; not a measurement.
{"formula": "Rb2MgZn3F12", "space_group": "R-3m", "property": "magnetic ordering temperature, exchange couplings and magnons", "method": {"name": "r²SCAN linear response, with a classical Monte Carlo", "program": "The DFT code and UppASD 6.0.2", "known_error": "Our tests had too few crystals with such spins to give its error, but a weak ferromagnet's temperature can be over ten times too high."}, "notes": ["These values belong to the calculated collinear order, which may well not be the real one, and another order would have others.", "The spins are turned slightly, with all the electrons free to relax, and the energy is mapped on E = −Σ J e·e over pairs of unit vectors, so a positive J favours parallel spins.", "The response is on a k-mesh of 343 points, with 192 empty bands and a smearing of 0.1 eV.", "The Curie–Weiss temperature is much rougher than an ordering temperature, and can have the wrong sign where couplings compete.", "An element's sites are numbered as they come in the structure.", "The remaining notes are on the crystal's structure and ground state.", "Without a U, r²SCAN can turn an insulating oxide or halide with moments into a metal.", "r²SCAN can give a metal moments that are too large, or that the real one lacks, and can choose the wrong order."], "caution": "Some of these results are doubtful; see the notes after them.", "values": {"curie_temperature_K": null}, "structure": {"cell": {"a": 7.278, "c": 17.385}, "sites": [["Rb", "6c", 0, 0, 0.3724], ["Mg", "3a", 0, 0, 0], ["Zn", "9d", 0.5, 0, 0.5], ["F", "18h", 0.1306, 0.8694, 0.1893], ["F", "18h", 0.1329, 0.8671, 0.9405]], "relaxed_in": "r²SCAN", "starting_structure": "a calculated one from the Alexandria database"}, "ground_state": {"method": "r²SCAN", "program": "dft", "energy_above_hull_meV_per_atom": 14, "magnetic_order": "ferromagnetic"}, "notes_on_the_results": {"notes": ["None of the figures below is given as a value, since its spins lie on molecules or small clusters, whose atoms turn together, and the model takes each atom for a spin of its own.", "An oxide or a halide without a gap is often a false metal, whose couplings can be far from the real crystal's.", "In this calculation it is a metal. Its spins are Zn 0.49 and F1 0.09 μB, with what they induce around them. The moment on F2 (0.10 μB) counts as induced, and not as a spin.", "The chief couplings in meV, each with the first atom's number of such neighbours: Zn–F1 +27.2 (4 at 1.95 Å), −1.6 (2 at 3.77 Å); F1–F1 −0.5 (2 at 2.67 Å), −2.9 (2 at 2.85 Å), +7.9 (2 at 3.91 Å); Zn–Zn +5.3 (4 at 3.64 Å), +2.1 (4 at 6.16 Å).", "All of one atom's couplings add up to: Zn +134, F1 +61.6 meV. The model fades them out between 7 and 14 Å, and each sum is of the faded ones, though the chief couplings are given whole.", "In the model this order is stable against every small turn, so no spiral, canting or other order lies lower.", "In a classical Monte Carlo (UppASD) it orders at 188 K, against 363 K in mean field. Moments this small change their size as they turn, which the model leaves out, so the temperatures may be wrong by a factor of two or more. The Curie–Weiss temperature is +237 K.", "Magnons, by UppASD's linear spin-wave theory without anisotropy: their band is 1920 meV wide, and the stiffness D of ħω = Dq² is 633 meV Å², the geometric mean of three principal values that run from 430 to 770. That is an exchange stiffness A of 1.9 pJ/m. The higher magnons would be broadened by the electrons' spin flips. The model holds these small moments at a fixed size, so its magnons may be far off.", "The remaining notes are on the crystal's structure and ground state.", "The ground state's Fermi level lies about 0.5 eV below a gap of about 5.7 eV, with 2 holes between them for every 18 atoms."]}, "run_times": {"this_property": ["r²SCAN single point (18 atoms, 4×4×4 k-mesh, spin-polarised, light settings): 14 s on 4 vCPUs (Intel Xeon).", "r²SCAN single point with exchange couplings (18 atoms, 7×7×7 k-mesh, spin-polarised): 58 min on 16 vCPUs (Intel Xeon).", "UppASD, classical Heisenberg Monte Carlo temperature scan with the model's ground state and spin waves (9 spins and 1,755 couplings per cell, supercells of some thousands of spins): 28 s on 16 vCPUs (AMD EPYC).", "Together these used 16 vCPU-hours."]}}